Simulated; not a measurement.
{"formula": "Ba4IrIn", "space_group": "C2/c", "property": "magnetic moments under pressure", "method": {"name": "r²SCAN, from cells of slightly less and more volume with the shape and atoms relaxed, at 0 K", "program": "dft", "known_error": "In our tests of r²SCAN on three strongly magnetic metals, the net moment's fall with pressure was within 12% of the measured one in two of them, but three times too small in YFe₂, and in 29 crystals whose d ln m/d ln V was 1 or more, another meta-GGA found no magnetic order in half, and typically differed by a factor of two in the rest."}, "notes": ["The values leave out spin–orbit coupling."], "caution": "Some of these results are doubtful; see the notes after them.", "values": {"log_moment_slope_with_log_volume": null, "hydrostatic_bulk_modulus_GPa": null}, "structure": {"cell": {"a": 9.926, "b": 14.903, "c": 6.835, "beta": 109.54}, "sites": [["Ba", "8f", 0.1093, 0.1604, 0.0521], ["Ba", "8f", 0.2117, 0.4261, 0.3688], ["Ir", "4e", 0, 0.9997, 0.25], ["In", "4e", 0, 0.6316, 0.25]], "relaxed_in": "r²SCAN", "starting_structure": "a calculated one from the Alexandria database"}, "ground_state": {"method": "r²SCAN", "program": "dft", "energy_above_hull_meV_per_atom": 42, "magnetic_order": "ferromagnetic", "kind_of_order_is_decided_in_this_method": false}, "notes_on_the_results": {"notes": ["Under pressure the cell's shape doesn't follow smoothly, so the numbers that follow may be far off, and don't count as results. With 2% less and more volume (steps of 0.02 in ln V), and the shape and atoms relaxed, in the same magnetic order, the pressure changes by +0.38 and −0.33 GPa, which is a bulk modulus of 17.9 GPa. Each 1% of volume changes a by 0.11%, b by 0.24% and c by 0.58%, and the angles too. The integral of the spin density's size, which is 0.13 μB per atom, changes by −1.53% when squeezed and by +1.51% when stretched, so d ln m/d ln V is 0.76. The net moment changes by +0.012 and −0.014 μB per formula unit.", "In this method a strain lowers the structure's energy, so it is mechanically unstable, and these results are for it with its symmetry kept.", "The remaining notes are on the crystal's structure and ground state.", "The magnetic order is undecided, since no order with opposed spins was tried. DFT often gives a metal weak moments that the real one lacks, so this one's may not be real."]}, "run_times": {"this_property": ["r²SCAN relaxation in a fixed cell, 9 runs (12 atoms, 200 k-points, spin-polarised): from 1.7 min (1 step) to 4.3 min (3 steps) on 16 vCPUs (Intel Xeon), summing to 29 min."]}}